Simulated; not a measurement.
{"formula": "Pr(NH2SO3)3·2H2O", "space_group": "P-1", "property": "relaxed structure and formation energy", "method": {"name": "r²SCAN+rVV10", "program": "our DFT code", "known_error": "On layered crystals in our tests, it missed measured formation enthalpies by 0.08 eV per atom and volumes by 1.9% on average. Its competing phases and elements may have used one too. Put on one zero, their energies agreed within 0.13 meV per atom in nine of ten, but about one magnetic run in fifty ended in another state."}, "notes": ["The hull is built from a list of measured and predicted phases of these elements, in the same method. Most of those were relaxed by a learned potential and then loosely by DFT, which in a few left the potential's cell as it was.", "The formation energy leaves out zero-point energy, which matters with so much hydrogen, and in our tests those of compounds rich in N–H bonds lay 0.06 to 0.19 eV per atom below their measured enthalpies.", "A label such as N1 counts that element's sites, in the structure's order.", "Our list of phases has no other structure of this formula, so none was compared.", "Pr is calculated as trivalent, with its 4f electrons held in the core, so their moment and levels are left out. Its PAW file is pslibrary's, regenerated with an added f projector that was set by agreement with VASP.", "Holding 4f in the core leaves false steps in formation energy from one lanthanide to the next. In our tests against measurement, and relative to La₂O₃, the sesquioxides in plain r²SCAN are bound too weakly by 0.4 eV for each Pr, 0.25 for Nd and 0.1 for Sm, and too strongly by up to 0.1 for Tb to Er and 0.2 for Tm. Gd's and Lu's, with 4f in the valence, are 0.15 and 0.2 too weak on that scale. The steps are smaller in alloys. The energy above the hull mostly cancels these steps. A frozen 4f shell overstates the lanthanides' contraction. In our r²SCAN tests against measured cells, insulators' volumes were typically 2% too large with Pr or Nd and 1 to 2% too small with Dy to Tm, against 0.5% too large with Y, La or Lu. Pr's filled 4f level can really lie above the anions' bands, and narrow the gap greatly. Pr₂O₃'s measured optical gap is 3.9 eV (quoted by Boust et al., arXiv:2110.00400), while in our test HSE06 gave 5.3 with Pr's 4f shell frozen.", "The gap in r²SCAN+rVV10 is usually too narrow, unless a real 4f level lies inside it."], "structure": {"cell": {"a": 7.795, "b": 8.986, "c": 9.219, "alpha": 118.18, "beta": 94.38, "gamma": 92.04}, "sites": [["Pr", "2i", 0.2227, 0.3758, 0.2147], ["N", "2i", 0.2187, 0.9106, 0.2522], ["N", "2i", 0.2356, 0.3257, 0.6946], ["N", "2i", 0.3212, 0.8671, 0.7348], ["H", "2i", 0.1244, 0.9748, 0.3233], ["H", "2i", 0.1361, 0.2376, 0.624], ["H", "2i", 0.1933, 0.444, 0.7527], ["H", "2i", 0.2841, 0.0164, 0.1345], ["H", "2i", 0.3077, 0.0174, 0.9634], ["H", "2i", 0.3182, 0.8974, 0.3232], ["H", "2i", 0.3337, 0.3208, 0.8769], ["H", "2i", 0.3868, 0.7841, 0.7596], ["H", "2i", 0.394, 0.903, 0.6674], ["H", "2i", 0.4882, 0.6554, 0.0129], ["S", "2i", 0.1368, 0.7237, 0.1052], ["S", "2i", 0.1362, 0.7699, 0.6222], ["S", "2i", 0.3945, 0.3221, 0.585], ["O", "2i", 0.0302, 0.2416, 0.9502], ["O", "2i", 0.0362, 0.747, 0.7393], ["O", "2i", 0.0668, 0.8839, 0.5663], ["O", "2i", 0.1159, 0.6085, 0.1761], ["O", "2i", 0.1692, 0.6051, 0.4868], ["O", "2i", 0.2584, 0.6675, 0.9814], ["O", "2i", 0.3142, 0.0879, 0.084], ["O", "2i", 0.3223, 0.2853, 0.4193], ["O", "2i", 0.3865, 0.3388, 0.9851], ["O", "2i", 0.4809, 0.4936, 0.6794], ["O", "2i", 0.4999, 0.1897, 0.5783]], "relaxed_in": "r²SCAN+rVV10", "before_relaxation": {"source": "a calculated one from the Open Quantum Materials Database", "space_group": "P-1", "cell": {"a": 7.688, "b": 8.81, "c": 9.116, "alpha": 118.11, "beta": 94.42, "gamma": 91.8}, "sites": [["Pr", "2i", 0.2258, 0.3727, 0.2117], ["N", "2i", 0.2224, 0.9149, 0.2573], ["N", "2i", 0.2296, 0.3196, 0.6942], ["N", "2i", 0.3232, 0.8767, 0.7442], ["H", "2i", 0.1247, 0.9822, 0.3279], ["H", "2i", 0.1298, 0.228, 0.6203], ["H", "2i", 0.1845, 0.4406, 0.75], ["H", "2i", 0.2858, 0.0134, 0.1382], ["H", "2i", 0.3081, 0.0129, 0.9596], ["H", "2i", 0.3241, 0.8991, 0.3288], ["H", "2i", 0.328, 0.3147, 0.8689], ["H", "2i", 0.3923, 0.7907, 0.767], ["H", "2i", 0.3977, 0.9195, 0.6802], ["H", "2i", 0.4869, 0.6619, 0.0183], ["S", "2i", 0.1385, 0.7273, 0.105], ["S", "2i", 0.139, 0.7745, 0.6245], ["S", "2i", 0.3935, 0.3179, 0.5863], ["O", "2i", 0.0291, 0.2314, 0.949], ["O", "2i", 0.0364, 0.7447, 0.7385], ["O", "2i", 0.0663, 0.8933, 0.5703], ["O", "2i", 0.1138, 0.6067, 0.1732], ["O", "2i", 0.1778, 0.6102, 0.4854], ["O", "2i", 0.2633, 0.6708, 0.9803], ["O", "2i", 0.3177, 0.0846, 0.084], ["O", "2i", 0.3243, 0.2818, 0.4179], ["O", "2i", 0.3844, 0.3306, 0.9785], ["O", "2i", 0.4785, 0.4933, 0.6847], ["O", "2i", 0.4999, 0.1815, 0.5799]]}}, "values": {"formation_energy_eV_per_atom": -1.256, "energy_above_hull_meV_per_atom": 81, "band_gap_eV": 6.16, "gap_is_direct": false, "least_direct_gap_eV": 6.21, "density_g_per_cm3": 2.73, "volume_Å3_per_atom": 10.1, "magnetic_order_without_4f_moments": "none", "dimensions_of_bonding": 2, "is_polar": false, "nearest_neighbours_Å": {"H–O": 0.97, "N–H": 1.02, "S–O": 1.45, "Pr–O": 2.43}, "neighbours": {"Pr": "8 O at 2.43 to 2.49 Å", "N1, N2 and N3": "2 H at 1.02 Å (108 to 111° apart) and 1 S at 1.65 to 1.66 Å", "H1, H2, H3 and H6": "1 N at 1.02 Å, facing 1 O at 2.00 to 2.12 Å (N–H···O 136 to 170°)", "H4, H5 and H7": "1 O at 0.98 to 0.99 Å, facing 1 N at 1.81 to 1.91 Å (O–H···N 170 to 172°)", "H8": "1 N at 1.02 Å, facing 1 O at 2.51 Å (N–H···O 152°)", "H9": "1 N at 1.02 Å, facing 1 O at 2.25 Å (N–H···O 144°)", "H10": "1 O at 0.97 Å, facing 1 O at 1.81 Å (O–H···O 167°)", "S1, S2 and S3": "3 O at 1.45 to 1.47 Å and 1 N at 1.65 to 1.66 Å", "O1, O2, O4, O5, O8 and O10": "1 S at 1.46 to 1.47 Å and 1 Pr at 2.43 to 2.49 Å", "O3, O6 and O11": "1 S at 1.45 Å", "O7 and O9": "2 H at 0.97 to 0.99 Å (109 to 110° apart) and 1 Pr at 2.44 to 2.45 Å"}, "lowest_mixture_of_other_formulas": [{"formula": "(NH4)5Pr(SO4)4", "space_group": "C2/c", "share_of_atoms": 0.821, "formation_energy_eV_per_atom": -1.194, "structure_is_from": "the Materials Project"}, {"formula": "Pr2(SO4)3", "space_group": "C2/c", "share_of_atoms": 0.152, "formation_energy_eV_per_atom": -2.345, "structure_is_from": "the Materials Project"}, {"formula": "N2", "space_group": "P4_2/mnm", "share_of_atoms": 0.018, "formation_energy_eV_per_atom": -0.047, "structure_is_from": "the Materials Project"}, {"formula": "S", "share_of_atoms": 0.009}], "energy_above_that_mixture_meV_per_atom": 81}, "notes_on_the_results": {"notes": ["DFT reaches this structure both by itself and after a learned potential has taken the relaxation's first steps. No distortion of lower symmetry was looked for, except any that an order of spins or orbitals brings, so the crystal may be unstable against one.", "Through its 8 O, Pr shares corners with 6 S. Through its 1 N and 3 O, each S shares corners with 2 Pr.", "The strongest bonds, judged by their lengths, form layers, and the shortest contact between those is N–H at 1.83 Å. Between atoms other than H it is N–O at 2.81 Å.", "The formation energy is relative to double hcp Pr, N₂ molecules, H₂ molecules, orthorhombic S₈ and O₂ molecules.", "No moments survive from a start with parallel spins.", "The band gap is indirect, from the zone-boundary point k = (0, 0.5, 0) to Γ. The least direct gap lies at Γ. Here k is in the reciprocal axes of the conventional cell."]}, "run_times": {"relaxation_and_ground_state": ["The learned potential PET-OMat, first guess at the structure, which DFT may not use (56 atoms): 22 s on 4 vCPUs (AMD EPYC).", "Our DFT code, r²SCAN+rVV10 single point, 2 runs (56 atoms, 3×3×3 k-mesh, spin-polarised): 18 to 22 s each on 16 vCPUs (AMD EPYC).", "Our DFT code, r²SCAN+rVV10 relaxation, 4 runs (56 atoms): from 16 s (18 k-points, 4 steps) to 48 s (3×3×3 k-mesh, 12 steps) on 16 vCPUs (AMD EPYC), summing to 2.1 min.", "Our DFT code, r²SCAN+rVV10 single point with band energies, 2 runs (56 atoms, 3×3×3 k-mesh): 26 s (bands at 30 k-points) and 40 s (bands at 106 k-points) on 16 vCPUs (AMD EPYC).", "Together these used 63 vCPU-minutes."]}}